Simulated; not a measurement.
{"title": "the first reaction of F₂ near the Ge–Ge back bond of (*Ge)(*GeH)₂GeH, on Ge(110), with one H on each top Ge atom", "sort": "an etchant's first reaction at a bond", "process": "chemical etching, by neutral molecules or atoms in a vacuum, with no ions, light or solvent", "equation": "the surface + F₂(g) → 2 F (together on the site's own Ge49), with the surface's Ge45–Ge49 (the named bond) and Ge49–H73 parted, and Ge45–H73 formed", "notation": "A star marks an atom that is bound to the rest of the solid, a dot a dangling bond, and (g) one molecule or atom in the gas.", "surface": "Ge(110), with one H on each top Ge atom.", "molecules": ["F₂, fluorine"], "method": {"slab": "The slab was cut from the bulk crystal, with 5 atomic layers and an H-capped back. The lowest layer and its H are held. For this record DFT relaxed all but the 24 held atoms of the slab's 84 (Ge₆₀H₂₄), in a periodic cell of 12.00 by 11.31 Å at 90° (1.36 nm²) that is 25 Å high. The cell's sides and the held atoms' places were set beforehand, with our DFT code, another plane-wave PAW code.", "dft": "Plane-wave PAW DFT in VASP 6.6.1, with a cutoff of 500 eV, a 2×2 mesh of k-points shifted from Γ by 0.5 and 0.5 of a step, Gaussian smearing of 0.01 eV and a dipole correction. Each gas is one molecule in a box, at the same cutoff. The PAW datasets are VASP's F_GW_new, Ge_GW, Ge_d and H_GW, whose projectors are applied in real space on slabs. Of an element's two, the one with the d shell as valence is for its atoms in the bonds that the search named, those that leave, those bound to N, O or F before the step, and a gas's. Structures were converged on r²SCAN+rVV10's own forces, to 0.045 eV/Å unless a doubt says otherwise, by our optimiser, in which a learned potential only chooses the next point. Each energy is then a single point from a fresh start, with its total moment held at a whole number. Where a closed shell on a slab had orbitals that polarise easily, or a narrow gap, a start with opposed moments was tried too, and a triplet if that won, if the gap was narrow or, in r²SCAN+rVV10, if one atom had filled and empty levels close together. A molecule with a small gap was tried at other total moments. Other methods began from r²SCAN+rVV10's moments, and on a slab kept an open shell's total. The lowest state is given, and that search can miss a lower one. The values in HSE06-D3(BJ), rev-vdW-DF2 and RPBE are such single points on r²SCAN+rVV10's structures, and not those methods' own minima or saddles. RPBE has no dispersion term, so can put a state that dispersion binds, as it does a large adsorbed molecule, far too high. Short launches in RPBE start each run, seed its spins, and print the charges of r²SCAN+rVV10's orbitals, which they then hold still. Their energies and forces, of which VASP can warn, aren't used. HSE06's exact exchange is on VASP's coarser grid (PRECFOCK = Fast), which by an estimate puts about 1% of such cases off by 0.02 to 0.05 eV, or over 10% of a small value.", "search": "Paths were searched with the potential PET-MAD (PET-MAD-S 1.6, learned from r²SCAN without spin), with D3(BJ) added. From 3 choices of reacting atoms it relaxed 80 poses with the bonds half made, tried to climb from 14 of them to saddles, and drove the bonds from 10 other starts, and found 10 paths, repeats included. The choices were of these sorts: end on; side on. One of the lowest paths was then tried in DFT. A lower path, or another reaction altogether, may exist. Any barrier between the gas and the path's start wasn't searched for in DFT. Beside those counts, a second search from 30 new starts, with another learned potential, offered DFT no further path. Paths that begin after some other reaction were refused.", "clusters": "A value “on a cluster” is the slab's in HSE06-D3(BJ), plus the named method's less HSE06-D3(BJ)'s on H16F2Ge7, which is cut from each structure around the reacting atoms, with H on its 13 cut bonds. A gas is its own cluster. Those runs are PySCF's, all-electron and scalar-relativistic (X2C), with density fitting and no counterpoise correction. The functionals are in x2c-TZVPPall with added diffuse functions, and the VV10 and rVV10 terms are evaluated on densities that were converged without them. Whatever the cluster leaves out, such as most of a molecule's binding by dispersion, stays the hybrid's. As a test of the cut, the change from r²SCAN+rVV10 to HSE06-D3(BJ) in the reaction energy differs by 0.04 eV between cluster and slab, or 1% of that value. In six steps of deposition, ωB97M-V's values on a cluster lay a mean 0.07 eV (6%) from its values on the whole slab in our DFT code, mostly binding more, and 0.19 eV (25%) for one adsorption.", "zero_point_terms": "They are harmonic, from the vibrations of 9 atoms at and around the reacting bonds, with all the others held. DFT's are from central differences of 0.03 Å, which soften the turning of an X–H, so that a free H₂'s or HF's reads up to about 200i cm⁻¹. "}, "known_errors": ["Where 17 saddles from the same search were set against experiments, mostly for small molecules on silicon and metals, r²SCAN+rVV10's energy from the gas was off by 0.38 eV on average (70% of their mean size), and too low in 16. Against seven measured activation energies of eliminations from silanes, halodisilanes and germanes in the gas, r²SCAN+rVV10 with zero-point terms was off by 0.18 eV on average (8%), and missed our mark on the changes between like reactions (0.28 eV off, or about 100% of their mean size). On those molecules ωB97M-V (7%) and CCSD(T) (5%) met our marks. The highest step of one atom's removal didn't predict the measured activation energies of eight whole etches of Si and SiO₂, and missed our mark. Three of those, all by halogens or their atoms, had a stage for which no path to a stable product was found, and the other five were off by 0.8 eV on average (about 80%). These checks, and any counts of repeated searches, are from calculations in our DFT code, another code. The quickest 26 of 28 steps that were searched afresh in both codes had the same sort of outcome, though in one a search found only a part of the path. Their r²SCAN+rVV10 barriers and other energies differed by a mean 0.018 eV (under 2%), and by at most 0.05 eV but for two reaction energies (0.13 and 0.28 eV), whose searches probably found different products. The other 2 weren't compared.", "In a random 44 steps with a whole barrier, a harder search from another seed moved that by a mean 0.04 eV (3%), and lowered no highest saddle by over 0.05 eV, but in two it found only a barrier 0.3 or 0.5 eV (5 or 48%) higher. Of eight with a partial or stray path, it lowered one by 1.05 eV (75% of those barriers' mean). Of 11 with no barrier, it gave a saddle in one. ", "Energies are electronic ones, extrapolated to no smearing, with no zero-point, thermal or entropy terms and no spin–orbit coupling. They hold for this slab and coverage, and the slab's size wasn't varied for this case.", "Only this bond was searched, so the etchant may react more easily at another. "], "doubts": ["Some of these results are doubtful; see the notes after them."], "reacting_bonds": {"mechanism_searched": "A search for the cleavage of just this bond found no path from the whole etchant and surface. So this one asked only for one F–F bond's parting beside it, and the equation tells what followed.", "how_the_search_began": "end on", "bonds_to_break": ["F85–F86"], "pairs_that_the_search_drew_together": ["Ge49–F85"]}, "outcome": "No barrier was found along this path. DFT followed it downhill to the reacted state. It starts 0.24 eV below the reactants apart, with the gas's nearest atom 2.7 Å from one of the surface's.", "values": [{"quantity": "barrier from the path's start to its end", "definition": "No saddle was found, in r²SCAN+rVV10. The other methods didn't test that.", "eV": {"r²SCAN+rVV10": 0.0}}, {"quantity": "reaction energy, with further reactions", "definition": "The energy of the path's end less that of the reactants apart. It's negative where the step releases energy. The product is the minimum in which this path ends, and may not be the lowest. It includes changes that the search didn't ask for (in the path's end, Ge45–H73 formed).", "eV": {"r²SCAN+rVV10": -6.11, "HSE06-D3(BJ)": -5.93, "rev-vdW-DF2": -5.88, "RPBE": -5.58, "ωB97M-V on a cluster": -6.12}, "agreement": "The slab's 3 methods with dispersion agree on the sign, and span 0.23 eV, or 4% of r²SCAN+rVV10's value. RPBE, without dispersion, has the same sign as r²SCAN+rVV10.", "zero_point_term_to_add_eV": {"r²SCAN+rVV10": 0.05}}], "states": {"about": "All of these are r²SCAN+rVV10's, unless a key names another method. An atom's number is its place in the cell, and a bonded neighbour is any atom within about 1.3 times the sum of the covalent radii, which at a saddle can be a mere contact. Energies count from the surface before the step, with any arriving gas far away. Stiff vibrations are the harmonic ones above 1300 cm⁻¹, of the atoms around the reacting bonds alone. A slab's gap and edges are those of the whole thin slab at its k-points, surface states and underside included, so they aren't the material's own. Those points omit Γ, so they can overstate even the slab's gap, and serve only to compare states. Where a molecule has no bound empty level, its LUMO is a state of its box. The dipole is the whole cell's, and is positive where its positive end is on top. Bader's charges are left out where their basins were doubtful, and on a slab with covalent bonds between like atoms, where their signs can mislead. Hirshfeld's are on another scale, and are usually several times smaller. ", "in_order": [{"state": "the surface before the step", "is": "a minimum", "stiff_vibrations_per_cm": [2040, 2063, 2066], "bonded_neighbours_Å": {"Ge49": "H73 1.54, Ge55 2.43, Ge57 2.43, Ge45 2.43"}, "hirshfeld_charges_e": {"Ge49": 0.06}, "gap_eV": {"r²SCAN+rVV10": 2.13, "HSE06-D3(BJ)": 2.47}, "band_edges_from_the_vacuum_eV": {"r²SCAN+rVV10": {"highest_filled": -4.97, "lowest_empty": -2.84}, "HSE06-D3(BJ)": {"highest_filled": -5.14, "lowest_empty": -2.67}}, "dipole_e_Å": 0.0}, {"state": "the arriving gas", "is": "a molecule of F₂", "lengths_Å": {"F85–F86": 1.4}, "bonded_neighbours_Å": {"F85": "F86 1.40", "F86": "F85 1.40"}, "hirshfeld_charges_e": {"F85": 0.0, "F86": 0.0}, "homo_lumo_gap_eV": {"r²SCAN+rVV10": 4.66, "HSE06-D3(BJ)": 7.13}}, {"state": "the path's start", "is": "no minimum, but the point from which DFT's free relaxation began, as the potential's search placed it", "energy_eV": -0.24, "lengths_Å": {"F85–F86": 1.62, "Ge49–F85": 3.34}}, {"state": "the path's end", "is": "a minimum", "energy_eV": -6.11, "lengths_Å": {"F85–F86": 2.68, "Ge49–F85": 1.76}, "stiff_vibrations_per_cm": [2053, 2071, 2075], "bonded_neighbours_Å": {"Ge49": "F86 1.75, F85 1.76, Ge55 2.45, Ge57 2.45", "F85": "Ge49 1.76", "F86": "Ge49 1.75"}, "hirshfeld_charges_e": {"Ge49": 0.35, "F85": -0.24, "F86": -0.25}, "gap_eV": {"r²SCAN+rVV10": 2.15, "HSE06-D3(BJ)": 2.49}, "dipole_e_Å": -0.44, "other_bonds_since_the_reactants": "Ge45–H73 and Ge49–F86 formed, and Ge45–Ge49 and Ge49–H73 parted"}]}, "structures": {"about": "Positions in Å of the reacting groups and the atoms that hold them, with the vacuum along +z. The minima and saddles are r²SCAN+rVV10's. The slab is periodic in its plane, so two bonded atoms may be printed a cell apart.", "the path's start": "Ge45 6.00 0.02 13.28; Ge49 6.00 1.42 15.29; Ge55 4.01 2.82 15.28; Ge57 7.99 2.82 15.27; H73 6.01 0.48 16.50; F85 5.91 2.24 18.53; F86 5.78 3.77 19.08", "the path's end": "Ge45 6.00 -0.05 13.12; Ge49 6.00 2.30 16.27; Ge55 3.84 3.00 15.34; Ge57 8.16 3.00 15.34; H73 6.00 0.90 14.33; F85 6.00 0.61 16.74; F86 6.00 3.05 17.86"}, "notes_on_the_results": {"doubts": ["By the path's end, Ge45–H73 formed, and Ge45–Ge49 and Ge49–H73 parted too. The search didn't ask for that, and the energies include it."]}, "run_times": ["search for the step's paths with the learned potential PET-MAD and D3(BJ), 2 runs (86 atoms): 677 to 3,703 s each on 16 vCPUs (AMD EPYC).", "starts for a second search with the learned potential PET-MAD and D3(BJ), 2 runs (86 atoms): 184 to 318 s each on 8 vCPUs (AMD EPYC, Intel Xeon).", "searches for saddles and their ends with a learned potential, and not DFT, 2 runs (86 atoms): 49 to 63 s each on one shared H100.", "search for the lowest product with the learned potential PET-MAD and D3(BJ) (86 atoms): 318 s on 16 vCPUs (AMD EPYC).", "single points of a molecule or a capped cluster in HSE06-D3(BJ), ωB97M-V, r²SCAN+rVV10, in a triple-zeta basis, in PySCF, 2 runs (23 to 25 atoms): 214 to 223 s each on 16 vCPUs (AMD EPYC, Intel Xeon).", "single points of a molecule or a capped cluster in HSE06-D3(BJ), ωB97M-V, r²SCAN+rVV10, in a triple-zeta basis, in PySCF (2 atoms): 13 s on 8 vCPUs (AMD EPYC).", "search for open lines to the bond with the learned potential PET-MAD and D3(BJ) (86 atoms): 387 s on 16 vCPUs (AMD EPYC).", "search for an intact product with the learned potential PET-MAD and D3(BJ) (86 atoms): 192 s on 16 vCPUs (Intel Xeon)."]}